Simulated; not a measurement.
{"formula": "Cs3YU2Se6", "space_group": "C2/m", "property": "effective masses", "method": {"name": "r²SCAN+rVV10 without spin–orbit coupling or phonons, as the bare bands' conductivity masses, averaged over each edge's carriers at 300 K", "program": "The DFT code and BoltzTraP2 26.3.1", "known_error": "We have no test on magnets or on bands as narrow as its holes', whose masses depend strongly on the functional, and whose real carriers often hop as small polarons."}, "notes": ["A carrier's mass is the harmonic mean over directions.", "The distance to the next band is the least at one k-point, among the states within 0.1 eV of the edge.", "The masses are averaged over magnetic domains.", "The moments are held in their order, which a real crystal may have lost at 300 K. Another order, even of nearly the same energy, can halve or double a heavy mass.", "Values are capped at 50 mₑ. A heavier mass is only rough, and the interpolation's noise can make it far too light.", "In reality an actinide's 5f bands are much changed by spin–orbit coupling and by correlation, which are left out, so the figures for any edge that is made of them are only a rough guide.", "The remaining notes are on the crystal's structure and ground state.", "A partly filled 5f shell has several states in r²SCAN, and a calculation can end in one that is up to 0.1 eV per atom above the lowest, with another gap and another ranking of the magnetic orders.", "The ground state's moments on uranium are the spins alone, without the orbital moments that spin–orbit coupling brings. The real moments on uranium, and their order, may be quite different, or they may vanish.", "r²SCAN puts the filled 5f levels of uranium too high and the empty ones too low, so the real gap may be much wider than r²SCAN's.", "The ground state's band edges weren't searched for again with spin–orbit coupling, so its gap with that may be too wide. The ground state's two gaps alone don't show whether spin–orbit coupling has inverted the bands.", "With spin–orbit coupling a gap in r²SCAN+rVV10 is usually too narrow, unless the bands are inverted, so it needn't be nearer the real one than the gap without.", "r²SCAN+rVV10 can choose the wrong magnetic order, or give one to a crystal that really has none."], "caution": "Some of these results are doubtful; see the notes after them.", "values": {"electron_mass_mₑ": 0.45, "electron_masses_by_direction_mₑ": {"along b": 0.39, "along a": 0.42, "normal to the ab plane": 0.6}, "electron_density_of_states_mass_mₑ": 1.1, "effective_density_of_conduction_states_at_300_K_per_cm3": 2.7e+19, "distance_to_the_next_conduction_band_of_its_spin_eV": 0.22, "hole_mass_mₑ": 24, "hole_masses_by_direction_mₑ": {"along b": 12, "at 4° from a": 27, "at 4° from the normal to the ab plane": "over 50"}, "hole_density_of_states_mass_mₑ": 14, "effective_density_of_valence_states_at_300_K_per_cm3": 1.3e+21, "distance_to_the_next_valence_band_of_its_spin_eV": 0.0}, "structure": {"cell": {"a": 7.436, "b": 12.88, "c": 8.711, "beta": 106.54}, "sites": [["Cs", "2a", 0, 0, 0], ["Cs", "4g", 0, 0.3323, 0], ["Y", "2d", 0, 0.5, 0.5], ["U", "4h", 0, 0.1665, 0.5], ["Se", "4i", 0.2367, 0, 0.6905], ["Se", "8j", 0.2268, 0.3365, 0.6899]], "relaxed_in": "r²SCAN+rVV10", "starting_structure": "a calculated one from the Alexandria database"}, "ground_state": {"method": "r²SCAN+rVV10", "program": "dft", "energy_above_hull_meV_per_atom": 4, "magnetic_order": "antiferromagnetic"}, "notes_on_the_results": {"notes": ["Spin–orbit coupling, which is left out, takes much of r²SCAN+rVV10's gap, so the real masses may be far from these, and even several times lighter.", "Holes: 12.5 mₑ along b, 27.2 at 4° from a and 140 at 4° from the normal to the ab plane, with a harmonic mean of 24.3. Their density-of-states mass, with all bands and valleys, is 13.8 mₑ. At the edge's own wavevector, the next band of its spin lies 0.03 eV lower. Among the states within 0.1 eV of the edge, that vertical distance falls to zero.", "The gap of these bands, 0.25 eV, is well under HSE06's, 1.10, so their edges may be other states than the real ones, or have other shapes.", "The magnetic cell is twice as large as the crystal's primitive cell. That folds the bands, so the next band can be the same one, brought from another wavevector."]}, "run_times": {"this_property": ["r²SCAN+rVV10 single point with band energies, 6 runs (24 atoms, 60 k-points, spin-polarised): from 4.1 min (bands at 43 k-points) to 13 min (bands at 320 k-points) on 16 vCPUs (Intel Xeon), summing to 48 min.", "BoltzTraP2, band interpolation and Boltzmann transport (24 atoms, 18 bands, 628 irreducible k-points): 31 s on 4 vCPUs (AMD EPYC).", "Together these used 13 vCPU-hours."]}}